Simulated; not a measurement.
{"formula": "Mn3Cr3Ti2O16", "space_group": "P1", "property": "orbital make-up of the electronic states", "method": {"name": "r²SCAN+U (U = 1.7 eV on Mn, 1 eV on Cr and 1.4 eV on Ti), with Löwdin's projections of the states", "program": "our DFT code", "known_error": "In our tests on eleven compounds of Cr to Ni, VASP's U, which acts on other orbitals than our DFT code's, gave the d states 1 to 9 points more of the valence edge, in one made the lowest empty state another band's, and moved the d states' centre up by up to 0.4 eV and the anion's p down by up to 0.6 in the five where those were compared, while another choice of orbitals often changes a share by 10 to 60% of itself."}, "notes": ["Our DFT code projects the states on free atoms' orbitals, made orthogonal by Löwdin's method, and our own script averages over energy, so counts and shares are approximate.", "A shell's centre is the mean energy of the middle 80% of its filled states, over all its element's atoms, and its marks are the means around their 10% and 90% points. Its count includes its share of the bonds, so a formally empty shell has one too.", "What a shell has below the lowest energy that is counted, as in the 2s bands of N, O and F, is left out, so its count can be short.", "Energies are from the valence-band top, and states are counted down to −12 eV. A shell may have gaps between its marks, so its centre is a mean and needn't be a level. Weight in a distant band can pull a mark far out, and the centre too.", "The U lowers the filled states of the shell that it acts on and raises the empty ones, so these figures depend on its size.", "The shares of the highest filled and the lowest empty state are means over any states that are degenerate with them. Those within 0.3 eV can differ, since a flatter band nearby can outweigh that state.", "The rest of the states lies in shells that aren't named, such as most elements' outer s, or in no orbital, as between the atoms. Most metals' empty p shells aren't projected on, so their neighbours' counts and shares take in part of that weight.", "The remaining notes are on the crystal's structure and ground state.", "In our tests on oxides, the gap in r²SCAN with a U missed measured ones by 0.5 eV on average, and was about as often too wide as too narrow.", "r²SCAN+U can choose the wrong magnetic order, or give one to a crystal that really has none.", "With a U, an order of the d orbitals can distort a crystal far more than it really does."], "caution": "The crystal's structure or ground state is in some doubt; see the notes after the results.", "structure": {"cell": {"a": 5.709, "b": 5.716, "c": 8.939, "alpha": 89.47, "beta": 89.54, "gamma": 60.46}, "sites": [["Mn", "1a", 0, 0, 0], ["Mn", "1a", 0.1738, 0.1781, 0.5028], ["Mn", "1a", 0.5077, 0.9976, 0.9989], ["Cr", "1a", 0.1711, 0.6713, 0.4883], ["Cr", "1a", 0.4955, 0.4991, 0.0043], ["Cr", "1a", 0.6747, 0.6781, 0.5102], ["Ti", "1a", 0.0008, 0.4839, 0.2205], ["Ti", "1a", 0.6888, 0.173, 0.7219], ["O", "1a", 0.0064, 0.0061, 0.6116], ["O", "1a", 0.0228, 0.5016, 0.611], ["O", "1a", 0.1731, 0.1594, 0.1128], ["O", "1a", 0.1743, 0.6609, 0.1097], ["O", "1a", 0.2999, 0.3544, 0.3734], ["O", "1a", 0.3335, 0.8383, 0.8966], ["O", "1a", 0.3376, 0.8435, 0.4026], ["O", "1a", 0.3835, 0.3097, 0.8805], ["O", "1a", 0.5128, 0, 0.6107], ["O", "1a", 0.5166, 0.5016, 0.6085], ["O", "1a", 0.6703, 0.6571, 0.1087], ["O", "1a", 0.6747, 0.153, 0.1106], ["O", "1a", 0.8184, 0.8733, 0.8779], ["O", "1a", 0.8211, 0.311, 0.88], ["O", "1a", 0.8642, 0.3557, 0.383], ["O", "1a", 0.8642, 0.7888, 0.3757]], "relaxed_in": "r²SCAN+U (U = 1.7 eV on Mn, 1 eV on Cr and 1.4 eV on Ti)", "starting_structure": "a calculated one from the Materials Project"}, "values": {"filled_shells": {"Mn 3d": {"electrons_per_atom": 4.8, "centre_eV": -4.26, "lower_mark_eV": -6.2, "upper_mark_eV": -1.7}, "Cr 3d": {"electrons_per_atom": 3.9, "centre_eV": -3.14, "lower_mark_eV": -5.7, "upper_mark_eV": -0.4}, "Ti 3d": {"electrons_per_atom": 1.8, "centre_eV": -3.81, "lower_mark_eV": -5.6, "upper_mark_eV": -1.4}, "O 2p": {"electrons_per_atom": 4.8, "centre_eV": -3.25, "lower_mark_eV": -5.5, "upper_mark_eV": -1.1}}, "shares_within_0.3_eV_of_the_valence_band_top_percent": {"O 2p": 50, "Cr 3d": 43, "Mn 3d": 3, "Ti 3d": 2, "the rest": 3}, "shares_within_0.3_eV_of_the_conduction_band_bottom_percent": {"Cr 3d": 57, "O 2p": 34, "Ti 3d": 3, "Mn 3d": 2, "the rest": 4}, "shares_of_the_highest_filled_state_percent": {"O 2p": 52, "Cr 3d": 41, "Mn 3d": 2, "Ti 3d": 2, "the rest": 3}, "shares_of_the_lowest_empty_state_percent": {"Cr 3d": 60, "O 2p": 30, "Mn 3d": 3, "Ti 3d": 1, "the rest": 5}, "other_spins_edge_below_the_valence_band_top_eV": 0.88, "other_spins_edge_above_the_conduction_band_bottom_eV": 1.55, "top_and_bottom_have_opposite_spins": false}, "ground_state": {"method": "r²SCAN+U", "program": "our DFT code", "energy_above_hull_meV_per_atom": 101, "magnetic_order": "ferromagnetic"}, "notes_on_the_results": {"notes": ["The remaining notes are on the crystal's structure and ground state.", "The crystal's relaxation began in space group Cm with 24 atoms in the primitive cell, and didn't keep that symmetry.", "The electrons with a U may settle in several states, and this is the lowest that a search found in this cell."]}, "run_times": {"this_property": ["Our DFT code, r²SCAN+U single point with density of states (24 atoms, 144 k-points, 847-point k-mesh for the density of states, spin-polarised): 7.9 min on 16 vCPUs (AMD EPYC)."]}}